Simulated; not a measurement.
{"formula": "BaSnSi3O9", "space_group": "P-6c2", "property": "point defect", "of": {"defect": "F on O's site", "site": ["O", "12l", 0.0873, 0.41, 0.1144]}, "method": {"name": "r²SCAN supercell at one k-point, searched from several starting structures in PBEsol, corrected for its size, and set against HSE06's band edges", "program": "VASP 6.6.1, with our DFT code for the band edges and the permittivity, and pydefect 0.10.1 for the correction", "known_error": "Twenty donors' levels were 0.15 eV from measured ones on average, but the seven deeper than 0.1 eV were 0.4 off and the worst 1.4; formation energies were 0.5 eV off for Schottky and Frenkel pairs, nearly all in halides, and a like calculation of neutral oxygen vacancies was 0.8 eV off."}, "notes": ["Charges from +1 to −1 were calculated, in a supercell of 84 atoms whose images lie 9.9 Å apart. There, at one mean-value k-point, away from Γ, VASP relaxed twelve defect structures with PBEsol, and then, with r²SCAN, the best at each charge that the defect held. A relaxation stops, often at its first step in the second functional, once it is predicted to gain under 4 meV more in the first or 8 meV in the second, and that gain is counted. One that runs out of steps may have up to 50 meV left. The size correction (after Kumagai and Oba) uses a static permittivity of 7.2 to 8.1 by axis. Of two sites it is on the one that is lowest at a charge of +1, by 0.91 eV in PBEsol. Its other charges were started only there, and on another site its levels may differ.", "The remaining notes are on the crystal's structure and ground state.", "The gap in r²SCAN is typically 20 to 30% too narrow, by our tests."], "caution": "Some of these results are doubtful; see the notes after them.", "values": {"host_band_gap_eV": 5.8, "stable_charges": [1, -1], "transition_levels": [{"charges": "+1/-1", "above_valence_band_eV": 4.56, "below_conduction_band_eV": 1.24}], "formation_energy_with_fermi_level_at_valence_band_top_eV": {"+1": -2.12, "0": 2.69, "-1": 7.0}, "formation_energy_with_fermi_level_in_mid_gap_eV": 0.78, "growth_for_these_energies": {"favours_the_defect": "most", "chemical_potentials_from_elements_at_0_K_eV": {"F": -3.85, "O": -2.8}, "in_equilibrium_with": ["elemental Sn", "solid SiO₂ from the Materials Project", "solid SnO₂ from the Materials Project", "solid BaF₂ from the Materials Project"]}, "capture_of_a_carrier": {"charge_before": -1, "captures": "hole", "zero_phonon_line_eV": 4.3, "relaxation_energy_eV": 2.71, "mean_phonon_energy_meV": 45, "huang_rhys_factor": null, "classical_barrier_to_nonradiative_capture_eV": 0.24, "emission_peak_if_radiative_eV": 1.6, "emission_width_at_300_K_eV": 0.98}}, "structure": {"cell": {"a": 6.753, "c": 9.888}, "sites": [["Ba", "2a", 0, 0, 0], ["Sn", "2c", "1/3", "2/3", 0], ["Si", "6k", 0.4479, 0.0503, 0.25], ["O", "6k", 0.4173, 0.2774, 0.25], ["O", "12l", 0.0873, 0.41, 0.1144]], "relaxed_in": "r²SCAN", "starting_structure": "a measured one from the Crystallography Open Database"}, "ground_state": {"method": "r²SCAN", "program": "our DFT code", "energy_above_hull_meV_per_atom": 0, "magnetic_order": "none"}, "notes_on_the_results": {"notes": ["Aligned by the mean electrostatic potential, HSE06's valence-band top lies 0.86 eV below r²SCAN's, and its conduction-band bottom 0.29 eV above r²SCAN's, whose gap is 4.65 eV with the supercell's settings. These values leave out spin–orbit coupling, which hardly changes the ground state's gap. Unless it is said below, a deep level stays put while those edges move, so its depth changes by that edge's shift.", "The level (+1/−1) takes more than one electron at once (negative U), and there the charge 0 lies 0.25 eV higher.", "At a charge of +1, it has 1 Si at 1.66 Å, where O had 1 Si at 1.61 Å and 1 Sn at 2.04 Å (of which 1 Sn is now 2.33 Å away). At a charge of −1, it has 1 Si at 1.84 Å and 1 Ba at 2.53 Å, where O had 1 Si at 1.61 Å and 1 Sn at 2.04 Å (of which 1 Sn is now 3.15 Å away), and lies 1.7 Å off the site.", "At a charge of −1 the defect can capture a hole from the valence-band top, which frees 4.30 eV. The atoms then move, by 11.0 amu^½ Å in mass-weighted distance, and give 2.71 eV to phonons, so the emission peaks at 1.60 eV. Of that relaxation, 0.41 eV is the correction for the cell's size, mostly for the ions' polarisation beyond it. The motion and its forces are only those within the cell. By the forces that set off that motion, the phonons' mean energy is 45 meV, and so the Huang–Rhys factor is 60. That makes the band 0.82 eV wide at half its height in the cold, and 0.98 eV at 300 K. The two states' parabolas cross 0.24 eV up, which is the classical barrier to capture without light. Any error in HSE06's gap passes into these energies. This capture is at the level (0/−1), 4.30 eV above the valence-band top and 1.49 eV below the conduction-band bottom. That isn't among the levels above, since the state at a charge of 0 misses being stable by 0.25 eV where it comes nearest. In that state, with one unpaired electron and 49% of the atoms' spin on one Sn, it has 1 Si at 1.63 Å, where O had 1 Si at 1.61 Å and 1 Sn at 2.04 Å (of which 1 Sn is now 2.72 Å away), and lies 0.7 Å off the site. Stiff modes rule the phonons' mean energy, and far softer ones the atoms' motion, so that Huang–Rhys factor can't be trusted. The hole is taken from its band's edge, though by this method it first traps itself in this crystal, by 0.74 eV, which would lower the zero-phonon line by as much. In our tests in GaN, this method's emission peaks were 0.15 to 0.9 eV too low.", "F₂ and O₂ are taken as no richer than at 1000 K and 1 bar, and all else is at 0 K. With the Fermi level less than 2.12 eV above the valence-band top its energy is below zero, so it would form until it had pushed the Fermi level back.", "Only the nearest neighbours are listed, so longer bonds may be left out. HSE06 often makes so wide a gap too narrow, by a few tenths of an eV or, in the widest, by over 2 eV, so levels may lie further from one edge or both than is given, and one just inside the true gap may be missed. The edges' error also passes into the formation energies of charged states, and of those with a shallow or localised carrier."]}, "run_times": {"this_property": ["Our DFT code, r²SCAN single point (28 atoms, 48 k-points): 6 s on 16 vCPUs (AMD EPYC).", "Our DFT code, HSE06 single point with band energies (28 atoms, 18 k-points, bands at 1 k-point): 85 s on 16 vCPUs (AMD EPYC).", "Our DFT code, r²SCAN single point with band energies (28 atoms, 75 k-points, bands at 4 k-points): 21 s on 4 vCPUs (AMD EPYC).", "Our DFT code, r²SCAN DFPT Γ-point phonons, permittivity and Born charges with their ground state (28 atoms, 48 k-points, further k-points of its own for the field's response): 3.0 min on 4 vCPUs (AMD EPYC 9R45).", "pydefect, finite-size charge corrections, 12 runs: 2 to 4 s each on 4 vCPUs (AMD EPYC), summing to 34 s.", "Its runs, timed or not, include those on the perfect crystal, and any on an element, but not those behind its hull of competing phases."]}}